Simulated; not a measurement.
{"formula": "K2TeO3", "space_group": "P-3", "property": "point defect", "of": {"defect": "Nb on Te's site"}, "method": {"name": "HSE06 supercell at one k-point, with the atoms held where r²SCAN left them after a search in PBEsol, and corrected for its size", "program": "VASP 6.6.1, with our DFT code for the band gap and the permittivities, and pydefect 0.10.1 for the correction"}, "notes": ["Charges from +2 to −1 were calculated, in a supercell of 72 atoms whose images lie 10.9 Å apart. There, at one mean-value k-point, away from Γ, VASP relaxed eleven defect structures with PBEsol, and then, with r²SCAN, the best at each charge that the defect held. A relaxation stops, often at its first step in the second functional, once it is predicted to gain under 4 meV more in the first or 8 meV in the second, and that gain is counted. One that runs out of steps may have up to 50 meV left. The size correction (after Kumagai and Oba) uses a static permittivity of 5.6 to 7.1 by axis.", "The remaining notes are on the crystal's structure and ground state.", "The gap in r²SCAN is typically 20 to 30% too narrow, by our tests."], "caution": "Some of these results are doubtful; see the notes after them.", "structure": {"cell": {"a": 6.293, "c": 7.045}, "sites": [["K", "1a", 0, 0, 0], ["K", "1b", 0, 0, 0.5], ["K", "2d", "1/3", "2/3", 0.1211], ["Te", "2d", "1/3", "2/3", 0.6419], ["O", "6g", 0.1058, 0.3792, 0.7635]], "relaxed_in": "r²SCAN", "starting_structure": "a measured one from the Crystallography Open Database"}, "values": {"stable_charges": null, "transition_levels": null}, "ground_state": {"method": "r²SCAN", "program": "our DFT code", "energy_above_hull_meV_per_atom": 0, "magnetic_order": "none"}, "notes_on_the_results": {"notes": ["VASP then ran HSE06 on four of the defect's structures and on the perfect cell, with the atoms held. Those are the states that were stable in r²SCAN or might become so, with any other spin that lay lowest in PBEsol but that neither of the two could hold, and the hybrid hasn't tested any other charge. The valence-band top is the perfect cell's highest level, moved by r²SCAN's step from its k-point to the true top, and the gap of 4.8 eV is HSE06's by our DFT code. These values leave out spin–orbit coupling, which hardly changes the ground state's gap.", "Its levels in HSE06 aren't settled, since not every run finished soundly.", "Counting from the valence-band top, the study from r²SCAN's energies, in the same gap, has (+1/0) at 3.75 eV; (0/−1) at 3.96 eV.", "These further numbers aren't settled. By HSE06's own states, at +1, 0 and −1, (+1/0) lies 0.98 eV below the conduction-band bottom, and (0/−1) lies 0.81 eV below the conduction-band bottom.", "Another form of this crystal is 3 meV per atom lower, so this one may be unstable to a distortion that this supercell can't hold."], "on_the_method": {"known_error": "Twenty donors' levels were 0.13 eV from measured ones on average, but the eight deeper than 0.1 eV were 0.3 off and the worst 1.2."}}, "run_times": {"this_property": ["Our DFT code, r²SCAN single point (12 atoms, 4×4×4 k-mesh): 8 s on 4 vCPUs (AMD EPYC).", "Our DFT code, HSE06 single point with band energies (12 atoms, 3×3×3 k-mesh, bands at 3 k-points): 43 s on 16 vCPUs (AMD EPYC).", "Our DFT code, r²SCAN single point with band energies (12 atoms, 81 k-points, bands at 4 k-points): 9 s on 4 vCPUs (AMD EPYC).", "Our DFT code, r²SCAN DFPT Γ-point phonons, permittivity and Born charges with their ground state (12 atoms, 4×4×4 k-mesh, further k-points of its own for the field's response): 24 s on 16 vCPUs (AMD EPYC).", "pydefect, finite-size charge corrections, 13 runs: 2 to 3 s each on 4 vCPUs (AMD EPYC), summing to 28 s.", "Its runs, timed or not, include those on the perfect crystal, and the semilocal search for the defect's structures."]}}